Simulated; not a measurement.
{"formula": "USi3", "space_group": "Pm-3m", "property": "relaxed structure and ground state", "method": {"name": "optB86b-vdW", "program": "VASP 6.6.1", "in_general": "The crystal is relaxed with density functional theory in VASP, a plane-wave PAW code, using optB86b-vdW, a nonlocal van der Waals functional, with spin. DFT starts from a learned potential's guess (PET-MAD or PET-OMat) where that lies near the starting structure, and from the starting structure too where the guess goes far. A few collinear magnetic orders are tried wherever a moment survives, and the relaxation keeps the starting symmetry unless such an order lowers it. All this is at 0 K, for perfectly ordered crystals, without zero-point energy, spin–orbit coupling or a Hubbard U. VASP gives the energies, forces and stresses, and our own optimiser moves the atoms and the cell, with the stress corrected for the finite cutoff.", "caveats": ["Spin–orbit coupling, which is left out, splits the 5f bands of uranium, and DFT can miss strong correlation in them, so the real states at the Fermi level may be quite different."]}, "notes": ["Uranium has no stable isotope, so this crystal is radioactive."], "values": {"volume_Å3_per_atom": 16.27, "density_g_per_cm3": 8.22, "formation_energy_eV_per_atom": -0.362, "band_gap_eV": 0.0, "magnetic_order": "none"}, "structure": {"cell": {"a": 4.023}, "sites": [["U", "1a", 0, 0, 0], ["Si", "3c", 0, 0.5, 0.5]], "relaxed_in": "optB86b-vdW", "starting_structure": "a measured one from the Crystallography Open Database", "before_relaxation": {"space_group": "Pm-3m", "cell": {"a": 4.036}, "sites": [["U", "1a", 0, 0, 0], ["Si", "3c", 0, 0.5, 0.5]]}}, "measured": ["Measured at an unlisted temperature: a = 4.036 Å (Fiz.-Khim. Splavov Tugoplavkikh Soedin. Toriem Uranom, page 123, 1972; COD 1539619). The relaxed volume is 1.0% smaller."], "notes_on_the_results": {"notes": ["Relaxed USi₃: space group Pm-3m, 4 atoms in the primitive cell, 16.27 Å³ per atom, 8.22 g/cm³", "Neighbours: U has 12 Si at 2.84 Å [cuboctahedron]. Si has 4 U at 2.84 Å and 8 Si at 2.84 Å [cuboctahedron].", "Formation energy: −0.362 eV per atom, from α-U (space group Cmcm) and Si (space group Fd-3m).", "Magnetism: no moments survive from a start with parallel spins.", "Band gap (optB86b-vdW): none, so it is a metal. The density of states at the Fermi level, averaged over about 0.1 eV, is 0.82 per eV per atom. Spin–orbit coupling, which is left out, splits the 5f bands of uranium, and DFT can miss strong correlation in them, so the real states at the Fermi level may be quite different."]}, "run_times": {"this_calculation": ["VASP, optB86b-vdW single point (4 atoms, 5×5×5 k-mesh, spin-polarised, light settings): 14 s on 16 vCPUs (AMD EPYC).", "The learned potential PET-OMat, finite-difference Hessian to precondition DFT's relaxation, 2 runs (4 atoms): 6 to 7 s each on 4 vCPUs (Intel Xeon).", "VASP, optB86b-vdW relaxation, 2 runs (4 atoms, 3 steps): 43 s (500 k-points) and 64 s (13×13×13 k-mesh) on 16 vCPUs (AMD EPYC).", "VASP, optB86b-vdW single point with band energies (4 atoms, 686 k-points, bands at 100 k-points): 25 s on 16 vCPUs (Intel Xeon).", "Together these used 40 vCPU-minutes."]}}